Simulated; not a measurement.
{"material": "amorphous Hf₀.₉Sc₀.₁O₁.₉₅ on monolayer MoS₂", "family": "amorphous insulators on monolayer channels", "design": {"channel": "MoS2", "host": "Hf", "guest": "Sc", "share": 0.1, "nitrogen": 0}, "what": "one periodic stack of amorphous Hf₀.₉Sc₀.₁O₁.₉₅ and monolayer MoS₂, with two interfaces", "formula": "Hf34Mo12Sc4H8O78S24", "method": "A stack is periodic, with one perfect trigonal prismatic sheet of 12 formula units between the two faces of a film of the insulator. The film was melted and quenched alone by the learned potential PET-MAD, with every mass set to 25 u, and four hydrogens on each face, which extra anions balance (two H₂O in an oxide). Restraints kept it within 21 Å, the anions apart, and each hydrogen on an anion near its face. That potential, with D3's dispersion, laid the sheet on the film and set the stack's height. Then r²SCAN+rVV10 relaxed its atoms for up to about eight steps at Γ, and r²SCAN at one other k-point lined up the sheet and the film's middle by the potentials at their atoms. The insulator's edges are medians over 6 cells of the glass alone, which PET-MAD quenched and r²SCAN relaxed. They are from PBE0 with 1/ε∞ of exact exchange, in one snapshot of PET-MAD's zero-point and 300 K vibrations. The sheet is cut from the 2H crystal, as r²SCAN+rVV10 relaxes that. Its edges are the free sheet's in HSE06, each moved as spin–orbit coupling moves r²SCAN's. The code is our DFT code, but for the crystal, the spin–orbit shifts and the glass's ε∞, which are VASP's.", "check_against_measurements": {"summary": "This method failed its check, against 20 barriers for holes by photoemission on MoS₂ and WS₂ of one or more layers. A change of insulator was 1.31 eV off (root mean square), where 0.5 was allowed and predicting no change gives 1.28. The values were 1.0 eV off, and the worst, one each of TiO₂ and ZnO, 2.5 eV. Three changes of channel on silica were 0.95 eV off, against 0.57. Six conduction edges by internal photoemission were from 0.4 eV too low to 1.4 eV too high. These figures are from before hydrogen was tethered to the anions in the melt. The channel's gap, which the barrier for electrons subtracts, is unchecked, as are the density, the permittivity and the bonds.", "properties": {}}, "caveats": ["The barriers rest on the dipoles of the film's faces, which the potential and the assumed amount of hydrogen set, and the standard errors leave that out. The potential feels no long-range field, and nothing keeps a film unpolarised. So a stack's barriers are for the film's middle, between faces whose own can differ by 2 eV. An insulator that is grown on a sheet may meet it quite differently, and its screening of the sheet's gap isn't included.", "A stack has a gap if r²SCAN gives it over 0.3 eV at its one k-point. The others are averaged in, and the mean is unsound if they are the majority.", "By our own rule, a cell is partly crystallised if its cations' strongest Bragg peak is over half a perfect crystal's. Glassy ones have 0.15 to 0.4 of it, and some lie between.", "The hybrid's gaps of these glasses can miss those of real films by about 2 eV either way. Silica's is 9.9 eV against a measured 8.9 (Afanas'ev and Stesmans, 2000).", "The quick quench leaves defects in some films, such as molecules of water, or silicon with under four anions."], "against_photoemission": "This very pair wasn't compared. In the check's HfO₂ on multilayer MoS₂, the barrier for holes is 0.19 eV above the median of 2 series of measurements (whose values span 0.2 eV). This design may miss by another amount.", "this_stack": {"electron_barrier_ev": 2.404, "hole_barrier_ev": 1.569, "r2scan_gap_at_one_k_point_ev": 2.085}, "mean_of_all_stacks": {"electron_barrier_ev": 2.398, "hole_barrier_ev": 1.575, "percent_with_a_gap": 100.0}, "partly_crystallised": false, "strongest_bragg_peak_of_the_cations": 0.271, "closest_pair_across_without_hydrogen": {"atoms": "S–O", "angstrom": 2.88}, "hydrogens_on_no_anion": 0, "oxygens_with_two_or_more_hydrogens": 0, "quench_ps": 13.8, "structure_from_learned_potential": {"lattice_angstrom": [[11.0, 0.0, 0.0], [-5.5, 9.526, 0.0], [0.0, 0.0, 22.662]], "sites_fractional": [["Mo", 0.1423, 0.6743, 0.0599], ["S", 0.812, 0.3425, 0.9929], ["S", 0.8074, 0.3387, 0.1285], ["Mo", 0.3086, 0.0056, 0.0581], ["S", 0.9759, 0.6727, 0.9907], ["S", 0.976, 0.6754, 0.1282], ["Mo", 0.1423, 0.1724, 0.0581], ["S", 0.8111, 0.8403, 0.989], ["S", 0.8092, 0.8413, 0.1266], ["Mo", 0.3092, 0.5065, 0.0585], ["S", 0.9771, 0.1755, 0.9902], ["S", 0.975, 0.1698, 0.1276], ["Mo", 0.4754, 0.8421, 0.0562], ["S", 0.1398, 0.5067, 0.9925], ["S", 0.145, 0.5082, 0.1287], ["Mo", 0.4747, 0.3386, 0.0577], ["S", 0.1423, 0.006, 0.9895], ["S", 0.1431, 0.0067, 0.1269], ["Mo", 0.6442, 0.6744, 0.0576], ["S", 0.3086, 0.3397, 0.9893], ["S", 0.3087, 0.3389, 0.1265], ["Mo", 0.8092, 0.0064, 0.0571], ["S", 0.4768, 0.6736, 0.9894], ["S", 0.4777, 0.6786, 0.1242], ["Mo", 0.6415, 0.1724, 0.058], ["S", 0.3052, 0.8377, 0.9893], ["S", 0.3117, 0.8418, 0.1268], ["Mo", 0.8098, 0.5079, 0.0601], ["S", 0.4748, 0.1718, 0.9891], ["S", 0.4752, 0.1729, 0.1268], ["Mo", 0.9762, 0.8402, 0.0585], ["S", 0.6443, 0.5059, 0.9897], ["S", 0.6393, 0.5061, 0.1267], ["Mo", 0.9764, 0.3392, 0.0609], ["S", 0.6427, 0.0087, 0.9871], ["S", 0.6423, 0.0056, 0.125], ["Hf", 0.6043, 0.3422, 0.8031], ["Hf", 0.3559, 0.3139, 0.3961], ["O", 0.6181, 0.3721, 0.5176], ["O", 0.5088, 0.4723, 0.451], ["O", 0.2826, 0.2721, 0.4809], ["O", 0.4778, 0.3193, 0.3082], ["O", 0.2306, 0.8456, 0.609], ["O", 0.9341, 0.2193, 0.7629], ["O", 0.6052, 0.5689, 0.583], ["Hf", 0.2908, 0.9768, 0.7776], ["O", 0.0972, 0.1444, 0.6832], ["O", 0.6466, 0.1505, 0.7625], ["O", 0.8677, 0.4772, 0.4721], ["Hf", 0.0412, 0.6602, 0.6235], ["O", 0.5905, 0.0987, 0.2555], ["Hf", 0.5941, 0.6793, 0.4243], ["O", 0.5319, 0.251, 0.4124], ["O", 0.222, 0.1263, 0.5937], ["O", 0.502, 0.9416, 0.4363], ["Sc", 0.0422, 0.9318, 0.3991], ["Hf", 0.5169, 0.6829, 0.6231], ["O", 0.9392, 0.1843, 0.302], ["Hf", 0.8125, 0.7227, 0.5575], ["O", 0.8774, 0.0586, 0.5252], ["O", 0.6782, 0.9157, 0.262], ["O", 0.0834, 0.6399, 0.816], ["O", 0.4005, 0.588, 0.5443], ["O", 0.718, 0.8271, 0.5951], ["O", 0.96, 0.3602, 0.8739], ["O", 0.6597, 0.86, 0.3715], ["Hf", 0.9525, 0.7012, 0.7821], ["O", 0.0779, 0.0057, 0.4842], ["O", 0.2724, 0.255, 0.7588], ["O", 0.3757, 0.8902, 0.8427], ["Hf", 0.3214, 0.2289, 0.6722], ["O", 0.243, 0.0895, 0.3885], ["O", 0.5873, 0.8709, 0.6889], ["O", 0.8239, 0.4711, 0.7784], ["O", 0.4332, 0.5175, 0.353], ["O", 0.4374, 0.5438, 0.2337], ["O", 0.8272, 0.578, 0.6167], ["O", 0.102, 0.4452, 0.2954], ["O", 0.6779, 0.1211, 0.5146], ["O", 0.9386, 0.8687, 0.3153], ["O", 0.9156, 0.0219, 0.4059], ["Sc", 0.4353, 0.4017, 0.5386], ["Hf", 0.7007, 0.0001, 0.5783], ["O", 0.9184, 0.2444, 0.4394], ["O", 0.8522, 0.9543, 0.7438], ["Sc", 0.2958, 0.6871, 0.8052], ["O", 0.1852, 0.6121, 0.5265], ["O", 0.3434, 0.4183, 0.6324], ["O", 0.4435, 0.1419, 0.8191], ["O", 0.4865, 0.8503, 0.5772], ["Hf", 0.8967, 0.6615, 0.3151], ["Hf", 0.3944, 0.7678, 0.4961], ["O", 0.8477, 0.1094, 0.6412], ["Hf", 0.0562, 0.633, 0.4619], ["O", 0.5385, 0.3525, 0.7225], ["Sc", 0.595, 0.2258, 0.3242], ["Hf", 0.5372, 0.9227, 0.3165], ["Hf", 0.0673, 0.1953, 0.4676], ["O", 0.4314, 0.026, 0.3397], ["O", 0.5015, 0.4236, 0.8399], ["O", 0.7965, 0.4084, 0.35], ["O", 0.7518, 0.5868, 0.2527], ["Hf", 0.8401, 0.9827, 0.3152], ["O", 0.6963, 0.5988, 0.3653], ["Hf", 0.6582, 0.7656, 0.7656], ["O", 0.0592, 0.6846, 0.2737], ["O", 0.1757, 0.3226, 0.3911], ["Hf", 0.2688, 0.5558, 0.3531], ["Hf", 0.5732, 0.0498, 0.8401], ["Hf", 0.6403, 0.4834, 0.6559], ["O", 0.2416, 0.8446, 0.4683], ["Hf", 0.2072, 0.4884, 0.5922], ["Hf", 0.4031, 0.8906, 0.6576], ["O", 0.1037, 0.2895, 0.5539], ["O", 0.0912, 0.9361, 0.7908], ["O", 0.095, 0.5274, 0.3978], ["O", 0.2829, 0.5398, 0.8769], ["O", 0.3306, 0.6653, 0.6482], ["O", 0.5855, 0.085, 0.6286], ["O", 0.1834, 0.4808, 0.7725], ["O", 0.9838, 0.9022, 0.5937], ["Hf", 0.9317, 0.3237, 0.3586], ["Hf", 0.6986, 0.4576, 0.4367], ["O", 0.7546, 0.6728, 0.4743], ["Hf", 0.7317, 0.0328, 0.4419], ["O", 0.4978, 0.2999, 0.614], ["O", 0.0467, 0.489, 0.6346], ["O", 0.7755, 0.6991, 0.8024], ["Hf", 0.3857, 0.0358, 0.4239], ["Hf", 0.5643, 0.1935, 0.5569], ["O", 0.6773, 0.2553, 0.8736], ["O", 0.1362, 0.2372, 0.8465], ["Hf", 0.9861, 0.4198, 0.7911], ["O", 0.3879, 0.6512, 0.4289], ["O", 0.6541, 0.9373, 0.808], ["Hf", 0.0163, 0.0991, 0.601], ["O", 0.9955, 0.7294, 0.3995], ["O", 0.6244, 0.8332, 0.4861], ["O", 0.365, 0.7355, 0.3097], ["O", 0.3123, 0.8223, 0.7371], ["O", 0.0093, 0.7262, 0.5377], ["Hf", 0.3298, 0.4268, 0.8144], ["O", 0.0064, 0.717, 0.7016], ["O", 0.6181, 0.6377, 0.6923], ["O", 0.3414, 0.0553, 0.6964], ["Hf", 0.5638, 0.5166, 0.2865], ["Hf", 0.0514, 0.1115, 0.7688], ["O", 0.7131, 0.1218, 0.3636], ["Hf", 0.172, 0.947, 0.545], ["Hf", 0.7498, 0.0651, 0.7227], ["O", 0.3861, 0.0775, 0.5184], ["O", 0.4568, 0.6378, 0.7885], ["H", 0.1545, 0.7045, 0.2741], ["H", 0.6653, 0.1084, 0.2302], ["H", 0.431, 0.6274, 0.2304], ["H", 0.0967, 0.3768, 0.2673], ["H", 0.0229, 0.4273, 0.9027], ["H", 0.7765, 0.3006, 0.8848], ["H", 0.3457, 0.5794, 0.9101], ["H", 0.0785, 0.2513, 0.8747]]}, "structure_after_r2scan": {"lattice_angstrom": [[11.0, 0.0, 0.0], [-5.5, 9.526, 0.0], [0.0, 0.0, 22.662]], "sites_fractional": [["Mo", 0.1246, 0.7004, 0.0596], ["S", 0.7946, 0.3699, 0.9913], ["S", 0.7899, 0.3653, 0.1285], ["Mo", 0.2918, 0.0336, 0.0585], ["S", 0.9584, 0.6997, 0.9902], ["S", 0.9583, 0.701, 0.1286], ["Mo", 0.125, 0.1994, 0.0588], ["S", 0.7924, 0.8654, 0.989], ["S", 0.7915, 0.8671, 0.1273], ["Mo", 0.2916, 0.533, 0.059], ["S", 0.9596, 0.2009, 0.9901], ["S", 0.9566, 0.1969, 0.1278], ["Mo", 0.4572, 0.8672, 0.0567], ["S", 0.1235, 0.5332, 0.9914], ["S", 0.1257, 0.5336, 0.1288], ["Mo", 0.4585, 0.3666, 0.0585], ["S", 0.125, 0.0333, 0.9896], ["S", 0.1253, 0.0331, 0.1278], ["Mo", 0.6254, 0.7, 0.0584], ["S", 0.2916, 0.3659, 0.9902], ["S", 0.2914, 0.366, 0.1277], ["Mo", 0.7915, 0.0323, 0.0572], ["S", 0.4588, 0.6994, 0.9896], ["S", 0.4588, 0.7034, 0.1262], ["Mo", 0.6252, 0.2006, 0.0575], ["S", 0.2883, 0.8658, 0.9893], ["S", 0.2934, 0.8677, 0.1276], ["Mo", 0.792, 0.5341, 0.0596], ["S", 0.4578, 0.2003, 0.989], ["S", 0.4595, 0.2001, 0.1273], ["Mo", 0.9584, 0.8666, 0.0587], ["S", 0.626, 0.5332, 0.9896], ["S", 0.6243, 0.5333, 0.1273], ["Mo", 0.9582, 0.3662, 0.0601], ["S", 0.6244, 0.0336, 0.9869], ["S", 0.6248, 0.0326, 0.1249], ["Hf", 0.6056, 0.3334, 0.8026], ["Hf", 0.3621, 0.3075, 0.3946], ["O", 0.6223, 0.3643, 0.517], ["O", 0.5152, 0.4661, 0.4495], ["O", 0.2908, 0.2636, 0.4799], ["O", 0.4842, 0.3149, 0.3093], ["O", 0.2359, 0.8386, 0.6094], ["O", 0.9375, 0.2113, 0.7603], ["O", 0.6109, 0.5583, 0.5839], ["Hf", 0.2936, 0.9665, 0.7771], ["O", 0.1017, 0.1337, 0.6831], ["O", 0.6491, 0.1413, 0.7616], ["O", 0.8728, 0.4699, 0.4734], ["Hf", 0.0479, 0.6517, 0.6231], ["O", 0.5989, 0.0948, 0.2572], ["Hf", 0.6004, 0.6743, 0.4249], ["O", 0.5384, 0.2438, 0.4128], ["O", 0.2285, 0.1187, 0.5935], ["O", 0.5069, 0.9332, 0.4328], ["Sc", 0.0466, 0.9221, 0.3993], ["Hf", 0.521, 0.6727, 0.6236], ["O", 0.9464, 0.177, 0.3044], ["Hf", 0.818, 0.7134, 0.5584], ["O", 0.8838, 0.0492, 0.5252], ["O", 0.6845, 0.9127, 0.2637], ["O", 0.0858, 0.6305, 0.8143], ["O", 0.4068, 0.5794, 0.5443], ["O", 0.7212, 0.8156, 0.5944], ["O", 0.9612, 0.3546, 0.8705], ["O", 0.6671, 0.8546, 0.3721], ["Hf", 0.9563, 0.6938, 0.7813], ["O", 0.0856, 0.9981, 0.4841], ["O", 0.2743, 0.2477, 0.7589], ["O", 0.3786, 0.8814, 0.8424], ["Hf", 0.3264, 0.2213, 0.6724], ["O", 0.2478, 0.082, 0.3881], ["O", 0.591, 0.8598, 0.6889], ["O", 0.8245, 0.4616, 0.7749], ["O", 0.4371, 0.5107, 0.3515], ["O", 0.4651, 0.5591, 0.231], ["O", 0.8342, 0.5706, 0.618], ["O", 0.1103, 0.4369, 0.2957], ["O", 0.6817, 0.1116, 0.5138], ["O", 0.9424, 0.857, 0.3157], ["O", 0.9213, 0.0135, 0.4062], ["Sc", 0.4415, 0.393, 0.5376], ["Hf", 0.7053, 0.9888, 0.5769], ["O", 0.9264, 0.2368, 0.4402], ["O", 0.8545, 0.9447, 0.7446], ["Sc", 0.2989, 0.6781, 0.8046], ["O", 0.1913, 0.6055, 0.5272], ["O", 0.3491, 0.4103, 0.6324], ["O", 0.4468, 0.1329, 0.8179], ["O", 0.4902, 0.8414, 0.5773], ["Hf", 0.9025, 0.6495, 0.3153], ["Hf", 0.4002, 0.7623, 0.4959], ["O", 0.8509, 0.095, 0.6406], ["Hf", 0.0613, 0.6255, 0.4628], ["O", 0.5374, 0.3442, 0.7228], ["Sc", 0.6028, 0.2223, 0.3248], ["Hf", 0.5427, 0.9184, 0.3191], ["Hf", 0.0752, 0.187, 0.4678], ["O", 0.4368, 0.0225, 0.3395], ["O", 0.5011, 0.4119, 0.8407], ["O", 0.8046, 0.4066, 0.3514], ["O", 0.7582, 0.5691, 0.2529], ["Hf", 0.8471, 0.9744, 0.3156], ["O", 0.7024, 0.5951, 0.3645], ["Hf", 0.6609, 0.7559, 0.7658], ["O", 0.0668, 0.6758, 0.2747], ["O", 0.1823, 0.3167, 0.3916], ["Hf", 0.2747, 0.5494, 0.3546], ["Hf", 0.5762, 0.0418, 0.8395], ["Hf", 0.6464, 0.4751, 0.6567], ["O", 0.2487, 0.8374, 0.4685], ["Hf", 0.2129, 0.48, 0.5921], ["Hf", 0.4088, 0.8832, 0.6575], ["O", 0.1115, 0.281, 0.5535], ["O", 0.0937, 0.9258, 0.7902], ["O", 0.1, 0.5194, 0.3991], ["O", 0.2799, 0.5293, 0.8768], ["O", 0.3343, 0.6559, 0.648], ["O", 0.5921, 0.076, 0.6285], ["O", 0.1867, 0.4732, 0.7709], ["O", 0.9889, 0.8937, 0.5935], ["Hf", 0.9397, 0.3182, 0.3602], ["Hf", 0.7056, 0.4524, 0.4368], ["O", 0.7591, 0.666, 0.475], ["Hf", 0.739, 0.0277, 0.4417], ["O", 0.5044, 0.291, 0.6145], ["O", 0.05, 0.4785, 0.634], ["O", 0.7769, 0.6873, 0.8019], ["Hf", 0.3918, 0.0305, 0.4237], ["Hf", 0.5722, 0.1873, 0.5574], ["O", 0.6821, 0.2474, 0.8727], ["O", 0.1344, 0.2285, 0.8461], ["Hf", 0.9887, 0.4123, 0.787], ["O", 0.3938, 0.6429, 0.43], ["O", 0.6559, 0.9286, 0.8076], ["Hf", 0.0217, 0.0902, 0.6009], ["O", 0.9987, 0.719, 0.4003], ["O", 0.6292, 0.8287, 0.4867], ["O", 0.3722, 0.7295, 0.3114], ["O", 0.3188, 0.8143, 0.7367], ["O", 0.0148, 0.7184, 0.5378], ["Hf", 0.331, 0.417, 0.8145], ["O", 0.0161, 0.7089, 0.7015], ["O", 0.623, 0.6286, 0.6928], ["O", 0.3459, 0.0473, 0.6965], ["Hf", 0.5733, 0.5131, 0.2869], ["Hf", 0.0535, 0.1018, 0.7685], ["O", 0.7198, 0.1202, 0.3654], ["Hf", 0.1795, 0.9404, 0.5454], ["Hf", 0.7523, 0.0551, 0.722], ["O", 0.3943, 0.0701, 0.5192], ["O", 0.4596, 0.6278, 0.7893], ["H", 0.1615, 0.6937, 0.2719], ["H", 0.6764, 0.1031, 0.2341], ["H", 0.4396, 0.6305, 0.2362], ["H", 0.099, 0.3625, 0.2696], ["H", 0.0274, 0.4242, 0.8979], ["H", 0.7828, 0.293, 0.8818], ["H", 0.3425, 0.5722, 0.9099], ["H", 0.0742, 0.2471, 0.8712]]}, "definitions": "The barrier for holes is the channel's valence edge less the insulator's, and that for electrons is the insulator's conduction edge less the channel's. By our own rule, the glass's valence edge passes over one filled level for every 20 anions, which in oxides usually puts it 0.2 to 0.7 eV under the highest, and with nitrogen can put it further. Its conduction edge passes over up to as many empty levels that are spread over fewer than ten atoms.", "run_times": ["r²SCAN and HSE06 on the channel in our DFT code, 2 runs (3 to 12 atoms): 8 to 30 s each on 16 vCPUs (AMD EPYC, Intel Xeon).", "melt, quench and vibrations of the glass with PET-MAD, 6 runs (106 atoms): 2,211 to 2,326 s each on 4 vCPUs (AMD EPYC).", "r²SCAN relaxation of the glass in our DFT code, 6 runs (106 atoms): 157 to 809 s each on 16 vCPUs (AMD EPYC, Intel Xeon).", "levels of the glass in our DFT code, once with HSE06 and twice with dielectric-dependent PBE0, 6 runs (106 atoms): 526 to 819 s each on 16 vCPUs (AMD EPYC, Intel Xeon).", "melt and quench of the film with PET-MAD, 16 runs (124 atoms): 1,875 to 2,293 s each on 4 vCPUs (AMD EPYC).", "relaxation of the sheet on the film with PET-MAD and D3, 16 runs (160 atoms): 448 to 923 s each on 4 vCPUs (AMD EPYC).", "r²SCAN+rVV10 relaxation of the stack in our DFT code, 16 runs (160 atoms): 98 to 421 s each on 16 vCPUs (AMD EPYC, Intel Xeon)."]}